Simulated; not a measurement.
{"property": "core-level binding energies and their shifts (XPS)", "surface": "bare Ta(110)", "species": "MoF6 (molybdenum hexafluoride), after a reaction on the surface. It is split into F4Mo (bonded to the surface's Ta) and 2 × F (bonded to the surface's Ta). Within the adsorbate 2 Mo–F bonds opened.", "structure_from": "r²SCAN+rVV10 in our DFT code relaxed it, after a search with a learned potential. That search was for the whole adsorbate and met this product on the way, so other products may lie lower, and the barrier to it wasn't calculated. In that functional it lies at -8.30 eV from the clean slab and the free adsorbate.", "series": ["Core levels of the products of the adsorption of compounds of Mo on bare Ta(110), changing the ligands", "Core levels of the products of the adsorption of the compounds MF6 on bare Ta(110), changing the central atom M", "Core levels of the products of the adsorption of MoF6 on the close-packed faces of bare metals, changing the metal"], "slab": "The slab was cut from the bulk crystal, with 4 atomic layers. The lowest 2 are held at the bulk's places. Here its cell has 64 Ta, Mo and 6 F in all, on 1.23 nm², which makes 0.81 of the added species per nm².", "definition": "A binding energy is the energy that takes one electron out of that atom's core shell, with the other electrons relaxed and the nuclei held, as in the main line of an X-ray photoelectron spectrum (XPS). It counts from the Fermi level. For a shift from a gas, the clean face's work function is added. A shift is this line less the other, so that a positive one is a higher binding energy. Its initial-state part is the change in the depth of the shell's Kohn–Sham level without a hole, and its final-state part is the rest, which is negative where the hole is better screened. Satellites, multiplets and vibrations are left out.", "method": "Plane-wave PAW DFT in VASP 6.6.1, in r²SCAN, RPBE and PBEsol, all on that one structure, with a cutoff of 450 eV, real-space projectors, Gaussian smearing of 0.15 eV, a shifted 3×3 mesh, and the Coulomb kernel cut off across the vacuum. The PAW files are Ta_pv, Mo_sv and F. Each energy is the difference of two self-consistent total energies, with and without the hole (ΔSCF). The hole is spherical and has no spin, and the rest of the core is frozen. The runs have no spin. The electron goes to the Fermi level. Our own classical correction, for a charge and its mirror image with the calculated dipole, takes out the repulsion of the hole's periodic images. Charges are Bader's, from critic2, and count the hole's own. They're only a rough guide to a shift, since a hole makes its atom's basin swell, and the border between two atoms of one element moves easily. So a species' gain of Bader electrons overstates what the hole draws from the slab, most of all where its atom is bonded to the surface. A bond here is a distance within about 0.4 Å of the sum of two covalent radii.", "scale": "The calculation gives only differences, so each functional is made to match one measured line of each element, which no shift depends on: Mo 3d5/2 at 227.9 eV from the Fermi level in molybdenum (as given by the X-Ray Data Booklet); F 1s at 694.31 eV in HF gas (as given by Beach, 1985); Ta 4f7/2 at 21.6 eV from the Fermi level in tantalum (as given by the X-Ray Data Booklet).", "known_errors": "Our lab check was on faces of metals, clean and with atoms or small molecules. r²SCAN missed 19 measured shifts of the substrate's own top atoms by 0.07 eV on average, or 20% of their mean size (RPBE by 0.06 eV and PBEsol by 0.06 eV), and by 0.1 at most, and had the right sign in 15 of the 15 of 0.2 eV or more. It missed 34 binding energies by 0.20 eV on average, or 0.05% (RPBE by 0.26 eV and PBEsol by 0.27 eV), and by 0.7 at most. In a change of those from one species or surface to another it missed by 0.29 eV, or 23% of the changes' mean size. That met our own marks. It had no case like this one, with such a species on this sort of substrate, so these values' errors may be larger. A transition metal's own line in a compound is less sure: r²SCAN missed 6 measured shifts of Ti, Cr, Fe and Co between gases by 0.45 eV on average, or 18% (HSE06 by 0.30 eV). The scale of Mo is set in a metallic crystal, and carries over to other materials less well. On such scales r²SCAN's binding energies of gases were off from measurements by -0.1 to +0.1 eV for Sn, -1.2 to -0.3 eV for Ti, -1.1 to -0.3 eV for Cr, +0.3 to +0.4 eV for Fe and +0.2 to +0.9 eV for Co (at most 0.3%), and no other element was tested. A distance between such a line and another element's has that error too, and shifts between like compounds should be surer. On the molecules by which we chose the PAW files, r²SCAN's shifts differed on average from those of all-electron PySCF, whose whole core relaxes, by 0.17 eV for Mo (3%; 4 molecules; 0.04 eV in the final-state part alone), 0.03 eV for F (3%; 8 molecules; 0.01 eV in the final-state part alone) and 0.19 eV for Ta (6%; 3 molecules; 0.07 eV in the final-state part alone). In tests on Al, Cu or Ru, a line moved by 0.02 eV on average and 0.07 at most with the holes twice as far apart, at the same coverage (6 holes, in PBEsol); by 0.01 eV on average and 0.02 at most with a finer k-mesh (6 holes, in PBEsol); by 0.04 eV on average and 0.14 at most with a cutoff of 600 eV and exact projectors (6 holes, in r²SCAN). At the top of a tall species the holes' distance moved one by 0.11 eV. No thicker slab of a metal was tested. No shift of a surface species from a free molecule was checked against measurements, and such a one also has the error of the face's vacuum level. The lines are for this coverage, and include the field of the species in the other cells. In three PBEsol tests outside metals, a quarter of the coverage moved a line by 0.14 to 0.37 eV, or 14 to 27% of the species' change to the vacuum level. A line also depends on its structure: bonds 0.02 Å shorter moved one molecule's Hf 4f by 0.22 eV.", "substrate": {"about": "Its own lines are of a hole in a supercell of 64 atoms of the bulk crystal, at the slab's calculated lattice. The scales' crystals have lattices of their own, so even a pure metal's line can differ a little from the one that sets its scale.", "binding_energy_eV": {"Ta 4f7/2": {"r²SCAN": 21.57, "RPBE": 21.57, "PBEsol": 21.57}}, "clean_face's_work_function_eV": {"r²SCAN": 4.89, "RPBE": 4.66, "PBEsol": 4.88}, "work_function_with_the_species_in_r²SCAN_eV": 4.6}, "lines": [{"line": "Mo 3d5/2", "atom": "Mo1", "which_is": "Mo in F4Mo, bonded to 4 F, and to 2 Ta of the surface", "atoms_like_it_with_itself": 1, "bond_lengths_ang": {"F": [2.03, 2.03, 2.03, 2.04], "surface Ta": [2.57, 2.63]}, "height_over_the_clean_face's_outermost_heavy_atom_ang": 2.0, "binding_energy_eV": {"r²SCAN": 228.21, "RPBE": 228.2, "PBEsol": 228.23}, "shifts": [{"from": "free MoF6's Mo bonded to 6 F", "eV": {"r²SCAN": -10.57, "RPBE": -10.06, "PBEsol": -9.8}, "initial-state_part_in_r²SCAN_eV": -5.98, "final-state_part_in_r²SCAN_eV": -4.59}], "in_r²SCAN": {"bader_charge_without_and_with_the_hole_e": [1.04, 0.72], "species'_gain_of_bader_electrons_with_the_hole": 1.23, "correction_for_the_hole's_images_already_included_eV": 0.0}}, {"line": "F 1s", "atom": "F2", "which_is": "F, bonded to 3 Ta of the surface", "atoms_like_it_with_itself": 2, "bond_lengths_ang": {"surface Ta": [2.13, 2.19, 2.37]}, "height_over_the_clean_face's_outermost_heavy_atom_ang": 1.4, "binding_energy_eV": {"r²SCAN": 685.29, "RPBE": 685.24, "PBEsol": 685.36}, "shifts": [{"from": "free MoF6's F bonded to Mo", "eV": {"r²SCAN": -2.97, "RPBE": -2.98, "PBEsol": -2.85}, "initial-state_part_in_r²SCAN_eV": -0.25, "final-state_part_in_r²SCAN_eV": -2.72}], "in_r²SCAN": {"bader_charge_without_and_with_the_hole_e": [-0.77, -0.09], "species'_gain_of_bader_electrons_with_the_hole": 0.37, "correction_for_the_hole's_images_already_included_eV": 0.0}}, {"line": "F 1s", "atom": "F3", "which_is": "F in F4Mo, bonded to Mo, and to Ta of the surface", "atoms_like_it_with_itself": 4, "bond_lengths_ang": {"Mo": [2.04], "surface Ta": [2.14]}, "height_over_the_clean_face's_outermost_heavy_atom_ang": 2.1, "binding_energy_eV": {"r²SCAN": 684.58, "RPBE": 684.55, "PBEsol": 684.66}, "shifts": [{"from": "free MoF6's F bonded to Mo", "eV": {"r²SCAN": -3.67, "RPBE": -3.67, "PBEsol": -3.55}, "initial-state_part_in_r²SCAN_eV": -0.93, "final-state_part_in_r²SCAN_eV": -2.74}], "in_r²SCAN": {"bader_charge_without_and_with_the_hole_e": [-0.72, -0.05], "species'_gain_of_bader_electrons_with_the_hole": 0.6, "range_of_the_like_atoms'_initial-state_shifts_from_this_one_eV": [-0.04, 0.17], "correction_for_the_hole's_images_already_included_eV": 0.0}}, {"line": "Ta 4f7/2", "atom": "Ta4", "which_is": "surface Ta bonded to 10 Ta, and to F and Mo of the species", "atoms_like_it_with_itself": 2, "bond_lengths_ang": {"Ta": "2.81 to 3.36", "species F": [2.14], "species Mo": [2.57]}, "height_over_the_clean_face's_outermost_heavy_atom_ang": 0.1, "binding_energy_eV": {"r²SCAN": 22.14, "RPBE": 22.1, "PBEsol": 22.09}, "shifts": [{"from": "the substrate's own line", "eV": {"r²SCAN": 0.57, "RPBE": 0.53, "PBEsol": 0.53}, "initial-state_part_in_r²SCAN_eV": 0.55, "final-state_part_in_r²SCAN_eV": 0.02}], "in_r²SCAN": {"bader_charge_without_and_with_the_hole_e": [0.34, -0.4], "range_of_the_like_atoms'_initial-state_shifts_from_this_one_eV": [0.0, 0.1], "correction_for_the_hole's_images_already_included_eV": 0.0}}, {"line": "Ta 4f7/2", "atom": "Ta5", "which_is": "surface Ta bonded to 10 Ta, and to 2 F of the species", "atoms_like_it_with_itself": 2, "bond_lengths_ang": {"Ta": "2.86 to 3.44", "species F": [2.1, 2.36]}, "height_over_the_clean_face's_outermost_heavy_atom_ang": 0.3, "binding_energy_eV": {"r²SCAN": 22.78, "RPBE": 22.72, "PBEsol": 22.71}, "shifts": [{"from": "the substrate's own line", "eV": {"r²SCAN": 1.22, "RPBE": 1.15, "PBEsol": 1.15}, "initial-state_part_in_r²SCAN_eV": 1.3, "final-state_part_in_r²SCAN_eV": -0.08}], "in_r²SCAN": {"bader_charge_without_and_with_the_hole_e": [0.56, -0.14], "correction_for_the_hole's_images_already_included_eV": 0.0}}, {"line": "Ta 4f7/2", "atom": "Ta6", "which_is": "surface Ta bonded to 10 Ta, and to F of the species", "atoms_like_it_with_itself": 4, "bond_lengths_ang": {"Ta": "2.72 to 3.35", "species F": [2.19]}, "height_over_the_clean_face's_outermost_heavy_atom_ang": 0.0, "binding_energy_eV": {"r²SCAN": 22.1, "RPBE": 22.07, "PBEsol": 22.07}, "shifts": [{"from": "the substrate's own line", "eV": {"r²SCAN": 0.53, "RPBE": 0.5, "PBEsol": 0.5}, "initial-state_part_in_r²SCAN_eV": 0.66, "final-state_part_in_r²SCAN_eV": -0.13}], "in_r²SCAN": {"bader_charge_without_and_with_the_hole_e": [0.14, -0.54], "range_of_the_like_atoms'_initial-state_shifts_from_this_one_eV": [0.0, 0.18], "correction_for_the_hole's_images_already_included_eV": 0.0}}], "agreement_of_the_functionals": {"shifts_whose_sign_they_agree_on": 6, "shifts_whose_sign_they_disagree_on": 0, "their_mean_span": "0.19 eV, or 6% of the shifts' mean size"}, "clean_face's_top_atoms'_binding_energies_in_r²SCAN_eV": ["Ta bonded to 10 Ta, 0.0 Å deep: 21.91", "Ta bonded to 14 Ta, 2.2 Å deep: 21.58"], "structure": {"about": "In Å, with z along the outward normal. The atoms with lines are numbered, and the rest of the species and the slab's nearest atoms follow.", "cell_ang": [[11.41, 0.0, 0.0], [-3.803, 10.757, 0.0], [0.0, 0.0, 20.0]], "atoms": ["Mo1 0.00 0.00 0.00", "F2 3.70 -0.21 -0.61", "F3 -1.18 -1.66 0.11", "Ta4 -0.94 -1.33 -1.99", "Ta5 -1.87 1.40 -1.77", "Ta6 4.88 -1.38 -2.03", "F 1.17 1.66 0.16", "F 1.58 -1.24 0.31", "F -1.70 1.07 0.30", "F -1.42 3.41 -0.61", "Ta 1.94 -1.30 -1.76", "Ta 0.02 4.15 -1.99", "Ta 3.91 1.39 -1.99", "Ta 1.00 1.41 -1.98", "Ta -2.92 4.14 -2.03", "Ta 7.60 -1.28 -2.08", "Ta 3.84 -2.63 -4.28", "Ta 5.76 -4.03 -2.04", "Ta 5.75 0.04 -4.29", "Ta -1.87 -2.65 -4.29", "Ta 0.05 0.06 -4.29", "Ta -4.71 1.44 -2.10", "Ta 0.07 -4.02 -2.08", "Ta -2.80 0.05 -4.24", "Ta -0.90 2.75 -4.24", "Ta 6.69 -2.65 -4.29", "Ta 0.99 -2.63 -4.25", "Ta 2.93 -3.97 -2.10", "Ta 2.90 0.07 -4.24", "Ta -2.85 -4.04 -2.09", "Ta -3.76 2.74 -4.28"]}, "run_times": ["the ground state of a slab in VASP, in PBEsol and then RPBE and then r²SCAN (71 atoms): 1,878 s on 16 vCPUs (AMD EPYC).", "a core hole of a slab in VASP, in PBEsol and then RPBE and then r²SCAN, 6 runs (71 atoms): 1,532 to 3,424 s each on 16 vCPUs (AMD EPYC)."]}